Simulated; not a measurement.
{"formula": "Pt0.743Po0.257S2", "space_group": "P-3m1", "property": "random alloy", "of": {"alloy": "Pt1-xPoxS2", "x": 0.257}, "method": {"name": "r²SCAN+rVV10 on a special quasirandom cell of 105 atoms, at 0 K and without the entropy of mixing; the gap is HSE06's without spin–orbit coupling, self-consistent on one k-point, plus what a dense mesh adds in the end members, and with degenerate band edges averaged", "program": "The DFT code, and icet 4.0 for the arrangement", "known_error": "In our tests on nine compounds of Pd, Pt or Ir without moments, none an oxide, fluoride or chloride, HSE06 missed the measured gap by 0.3 eV on average, either way."}, "notes": ["The distances are means over each shared site's 6 nearest atoms.", "Nearly all the compounds of Po from which the hull is built are copies of like elements' compounds, so a missing competing phase is likelier than usual.", "Polonium has no stable isotope, so this crystal is radioactive.", "Coordinates of k are in the reciprocal axes of the conventional cell."], "caution": "Some of these results are doubtful; see the notes after them.", "structure": {"cell": {"a": 3.623, "c": 5.542}, "sites": [[{"Pt": 0.743, "Po": 0.257}, "1a", 0, 0, 0], ["S", "2d", "1/3", "2/3", 0.2396]], "relaxed_in": "r²SCAN+rVV10", "starting_structure": "one between the relaxed PtS2 and PoS2, both begun in the structure of PtS2, which is a measured one from the Crystallography Open Database"}, "values": {"band_gap_eV": 1.33, "band_gap_with_spin_orbit_eV": null, "gap_type": null, "bowing_at_this_x_eV": null, "end_members_gaps_in_this_structure_eV": {"PtS2": 1.23, "PoS2": 1.08}, "mixing_energy_meV_per_atom": 56.4, "interaction_parameter_eV_per_shared_site": 0.885, "formation_energy_eV_per_atom": -0.292, "density_g_per_cm3": 6.93, "volume_Å3_per_atom": 21.0, "volume_above_vegards_law_percent": 2.6, "mean_nearest_neighbour_distances_Å": {"Pt–S": 2.4, "Po–S": 2.71}}, "ground_state": {"method": "r²SCAN+rVV10", "program": "dft", "energy_above_hull_meV_per_atom": 56}, "notes_on_the_results": {"notes": ["Those differ slightly, which adds to the error of any difference between the runs, and can by itself fail a check.", "The gap lies 0.1 eV above the line between the end members', and may be too wide by about as much, since so small a cell lacks the larger clusters that would narrow it.", "The valence top has only 1% of its weight at Γ and the conduction bottom has only 29% of its weight near k = (0, 0.28, 0.29), unlike an end member's, so the gap counts as neither direct nor indirect. It may be narrower in a larger cell.", "The gap with spin–orbit coupling has no value, since the coupling may have inverted r²SCAN+rVV10's bands, whose gap is 0.79 eV without it. Taken as it stands, the coupling's change of −0.13 eV would give 1.20 eV.", "The bowing has no value, since a band edge is unlike the end members'. Taken as they stand, the gaps would give 3.43 eV.", "That figure is of the gap from Γ to near k = (0, 0.28, 0.29), which is 1.23 eV in PtS2 and 4.17 in PoS2.", "The structure is the supercell's average, in PtS2's symmetry, and the atoms lie up to 0.46 Å from its sites. A learned potential took the relaxation's first steps, and DFT finished it.", "The formation energy is relative to fcc Pt, simple cubic Po and orthorhombic S₈."]}, "run_times": {"this_property": ["r²SCAN+rVV10 single point, 3 runs (3 atoms): from 4 s (240 k-points) to 6 s (240 k-points, spin-polarised) on 4 vCPUs (AMD EPYC), summing to 15 s.", "r²SCAN+rVV10 relaxation, 3 runs (3 atoms): from 4 s (240 k-points, 7 steps) to 11 s (864 k-points, 6 steps) on 4 vCPUs (AMD EPYC), summing to 21 s.", "r²SCAN+rVV10 single point with band energies, 3 runs (3 atoms, 450 k-points): from 3 s (bands at 31 k-points) to 6 s (bands at 232 k-points) on 4 vCPUs (AMD EPYC), summing to 14 s.", "r²SCAN+rVV10+SOC single point with band energies (3 atoms, 240 k-points, bands at 12 k-points): 5 s on 4 vCPUs (AMD EPYC).", "The learned potential PET-MAD, first guess at the structure, which DFT may not use (3 atoms): 14 s on 4 vCPUs (AMD EPYC).", "r²SCAN+rVV10 single point, 3 runs (3 atoms): from 8 s (280 k-points) to 12 s (144 k-points, spin-polarised) on 4 vCPUs (AMD EPYC), summing to 29 s.", "r²SCAN+rVV10 relaxation, 4 runs (3 atoms): from 10 s (576 k-points, 2 steps) to 66 s (288 k-points, 17 steps) on 4 vCPUs (AMD EPYC), summing to 2.3 min.", "r²SCAN+rVV10 relaxation (105 atoms, 2×2×2 k-mesh, 7 steps): 27 min on 16 vCPUs (AMD EPYC).", "r²SCAN+rVV10 single point with band energies, 3 runs (3 atoms): from 6 s (384 k-points, bands at 24 k-points) to 8 s (384 k-points, bands at 191 k-points) on 4 vCPUs (AMD EPYC), summing to 20 s.", "r²SCAN+rVV10 single point with band energies (105 atoms, 1 k-point, bands at 16 k-points): 14 min on 16 vCPUs (AMD EPYC).", "The learned potential PET-MAD, relaxations of the shaken end members, with the choice of their supercell (105 atoms): 78 s on 4 vCPUs (AMD EPYC).", "HSE06 single point with band energies, 4 runs (3 atoms, bands at 8 k-points): from 10 s to 19 s (both of those: 35 k-points) on 16 vCPUs (AMD EPYC), summing to 61 s.", "icet and the learned potential PET-MAD, search for a special quasirandom structure, and its relaxation to start DFT from (105 atoms): 2.4 min on 4 vCPUs (AMD EPYC).", "r²SCAN+rVV10 single point (3 atoms, 280 k-points): 8 s on 4 vCPUs (AMD EPYC).", "r²SCAN+rVV10 single point with band energies (3 atoms, 35 k-points, bands at 8 k-points): 5 s on 4 vCPUs (AMD EPYC).", "r²SCAN+rVV10+SOC single point with band energies (3 atoms, 35 k-points, bands at 8 k-points): 8 s on 4 vCPUs (AMD EPYC).", "r²SCAN+rVV10+SOC single point with band energies (3 atoms, 35 k-points, bands at 8 k-points): 18 s on 4 vCPUs (AMD EPYC).", "r²SCAN+rVV10+SOC single point with band energies (105 atoms, 1 k-point, bands at 2 k-points): 77 min on 16 vCPUs (AMD EPYC).", "HSE06 single point with unfolded bands (105 atoms, 1 k-point, bands at 4 k-points): 50 min on 32 vCPUs (Intel Xeon).", "Together these used 59 vCPU-hours.", "Of these, the runs added for a random alloy's supercell (methods run: r²SCAN+rVV10, a learned potential, HSE06, r²SCAN+rVV10+SOC) used 59 vCPU-hours.", "A calculation may also rest on runs that weren't added for it.", "Its runs, timed or not, include those on its pure end members."]}}